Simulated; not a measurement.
{"formula": "CaC12", "space_group": "P6/mmm", "property": "relaxed structure and formation energy", "method": {"name": "r²SCAN+rVV10", "program": "dft", "known_error": "On layered crystals in our tests, it missed measured formation enthalpies by 0.08 eV per atom and volumes by 1.9% on average. Its competing phases and elements may have used any of our builds. Put on one zero, their energies agreed within 0.13 meV per atom in nine of ten, but about one magnetic run in fifty ended in another state."}, "notes": ["A learned potential took the relaxation's first steps, and DFT finished it. No distortion of lower symmetry was looked for, except any that an order of spins or orbitals brings, so the crystal may be unstable against one.", "The hull is built from a list of measured and predicted phases of these elements, in the same method. Most of those were relaxed by a learned potential and then loosely by DFT, which in a few left the potential's cell as it was.", "The states at the Fermi level are averaged over about 0.1 eV.", "The formation energy is relative to fcc Ca and graphite.", "Our list of phases has no other structure of this formula, so none was compared."], "structure": {"cell": {"a": 4.287, "c": 7.743}, "sites": [["Ca", "1a", 0, 0, 0], ["C", "12n", 0.3331, 0, 0.293]], "relaxed_in": "r²SCAN+rVV10", "before_relaxation": {"source": "a calculated one, made by putting other elements into a structure from the Materials Project or the Crystallography Open Database and relaxing it with the learned potential PET-OMat", "space_group": "P6/mmm", "cell": {"a": 4.312, "c": 8.46}, "sites": [["Ca", "1a", 0, 0, 0], ["C", "12n", 0.3332, 0, 0.2703]]}}, "values": {"formation_energy_eV_per_atom": -0.029, "energy_above_hull_meV_per_atom": 28, "cohesive_energy_eV_per_atom": 7.32, "band_gap_eV": 0.0, "states_at_fermi_level_per_eV_per_atom": 0.19, "unenhanced_sommerfeld_coefficient_mJ_per_K2_per_mol_of_atoms": 0.44, "density_g_per_cm3": 2.48, "volume_Å3_per_atom": 9.48, "magnetic_order": "none", "dimensions_of_bonding": 2, "is_polar": false, "nearest_neighbours_Å": {"C–C": 1.43, "Ca–C": 2.68}, "neighbours": {"Ca": "12 C at 2.68 Å", "C": "3 C at 1.43 Å and 1 Ca at 2.68 Å"}, "lowest_mixture_of_other_formulas": [{"formula": "C", "share_of_atoms": 0.808}, {"formula": "Ca2C3", "space_group": "C2/m", "share_of_atoms": 0.192, "formation_energy_eV_per_atom": -0.296, "structure_is_from": "our own calculations"}], "energy_above_that_mixture_meV_per_atom": 28}, "measured": ["Measured on Ca5C60 (simple cubic): band gap 0 eV (a metal, no gap)."], "notes_on_the_results": {"notes": ["The strongest bonds, judged by their lengths, form layers, and the shortest contact between those is C–C at 3.21 Å.", "No moments survive from a start with parallel spins."]}, "run_times": {"relaxation_and_ground_state": ["r²SCAN+rVV10 single point, 3 runs (13 atoms): from 5 s (320 k-points, light settings) to 11 s (81 k-points, spin-polarised) on 4 vCPUs (AMD EPYC), summing to 24 s.", "r²SCAN+rVV10 relaxation, 2 runs (13 atoms): 8 s (1,008 k-points, 7 steps) and 9 s (405 k-points, 8 steps) on 16 vCPUs (AMD EPYC).", "r²SCAN+rVV10 single point with band energies (13 atoms, 405 k-points, bands at 155 k-points): 6 s on 16 vCPUs (AMD EPYC).", "Together these used 7.7 vCPU-minutes."]}}